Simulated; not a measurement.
{"formula": "Sc3FeCo8", "space_group": "R3m", "property": "orbital make-up of the electronic states", "method": {"name": "r²SCAN, with Löwdin's projections of the states", "program": "our DFT code", "known_error": "In our tests on 61 crystals, our DFT code and VASP agreed within 0.05 eV on a centre and 1 point on a share nine times in ten, but another choice of orbitals often changes a share by 10 to 60% of itself, and typically moves a centre by 0.1 eV, or by 0.3 for an early metal's d and 0.7 for a metal's p."}, "notes": ["Our DFT code projects the states on free atoms' orbitals, made orthogonal by Löwdin's method, and our own script averages over energy, so counts and shares are approximate.", "A shell's centre is the mean energy of the middle 80% of its filled states, over all its element's atoms, and its marks are the means around their 10% and 90% points. Its count includes its share of the bonds, so a formally empty shell has one too.", "Energies are from the Fermi level, and states are counted down to −12 eV, or −17 for Sc 3d. A shell may have gaps between its marks, so its centre is a mean and needn't be a level. Weight in a distant band can pull a mark far out, and the centre too.", "Densities of states are of both spins, and are converged to about 5%, except beside narrow peaks and in dips. Those at the Fermi level are averaged over about 0.1 eV, so beside a steep edge they take in its tail.", "The rest of the states lies in shells that aren't named, such as most elements' outer s, or in no orbital, as between the atoms. Most metals' empty p shells aren't projected on, so their neighbours' counts and shares take in part of that weight.", "The d shell of Sc is wide enough to take in part of the neighbours' states, so its weight in the filled states and at the Fermi level can be too high.", "The remaining notes are on the crystal's structure and ground state.", "r²SCAN puts the magnetic metals Cr, Fe and Co too low in energy beside many of their compounds, so one that has been made can seem unstable, most of all where that element is among its competing phases.", "r²SCAN can give a metal moments that are too large, or that the real one lacks, and can choose the wrong order."], "structure": {"cell": {"a": 4.81, "c": 23.617}, "sites": [["Sc", "3a", 0, 0, 0], ["Sc", "3a", 0, 0, 0.1279], ["Sc", "3a", 0, 0, 0.5077], ["Fe", "3a", 0, 0, 0.6291], ["Co", "3a", 0, 0, 0.3152], ["Co", "3a", 0, 0, 0.8154], ["Co", "9b", 0.1657, 0.8343, 0.9005], ["Co", "9b", 0.1681, 0.8319, 0.3973]], "relaxed_in": "r²SCAN", "starting_structure": "a calculated one from the Alexandria database"}, "values": {"filled_shells": {"Sc 3d": {"electrons_per_atom": 2.0, "centre_eV": -2.36, "lower_mark_eV": -4.7, "upper_mark_eV": -0.6}, "Fe 3d": {"electrons_per_atom": 6.6, "centre_eV": -3.35, "lower_mark_eV": -4.8, "upper_mark_eV": -1.1}, "Co 3d": {"electrons_per_atom": 7.8, "centre_eV": -2.66, "lower_mark_eV": -4.4, "upper_mark_eV": -1.0}}, "states_at_the_fermi_level_per_eV_per_atom": 0.99, "mean_states_per_eV_per_atom_in_ranges_from_the_fermi_level": {"−1.5 to 0 eV": 0.84, "−0.3 to 0 eV": 1.02, "0 to 0.3 eV": 0.8, "0 to 1.5 eV": 1.07}, "shares_at_the_fermi_level_percent": {"Co 3d": 70, "Sc 3d": 11, "Fe 3d": 7, "the rest": 11}, "states_at_the_fermi_level_per_eV_per_atom_of_its_element": {"Sc 3d": 0.45, "Fe 3d": 0.88, "Co 3d": 1.04}}, "ground_state": {"method": "r²SCAN", "program": "our DFT code", "energy_above_hull_meV_per_atom": 40, "magnetic_order": "ferromagnetic"}, "notes_on_the_results": {"notes": ["Within 1.5 eV of the Fermi level the density of states, per eV and atom and averaged over about 0.1 eV, is highest (1.69) at +0.90 eV. It stays above half of that from +0.33 to +1.13 eV. Within 1.5 eV of the Fermi level it is lowest (0.43) at −0.65 eV."]}, "run_times": {"this_property": ["Our DFT code, r²SCAN single point with density of states (12 atoms, 9×9×9 k-mesh, 16×16×16 k-mesh for the density of states, spin-polarised): 3.2 min on 16 vCPUs (AMD EPYC)."]}}